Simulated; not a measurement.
{"formula": "NaF", "space_group": "Fm-3m", "property": "the electronic permittivity and Born charges in a chosen functional, on the same structure", "method": {"name": "the electrons' response, starting from the crystal as relaxed in r²SCAN", "program": "our DFT code", "settings": {"functional": "hse06"}, "run_in": "HSE06", "as_run": ["Our DFT code calculated the response to a field by perturbation theory in HSE06, on the structure from r²SCAN."], "by_quantity": ["birefringence: HSE06, on the structure from r²SCAN, of the electrons alone, at long wavelengths; in size", "electronic permittivity: HSE06, on the structure from r²SCAN", "refractive index: HSE06, on the structure from r²SCAN, of the electrons alone, at long wavelengths"], "in_general": "Perturbation theory in the chosen functional, with no U, gives the electrons' response to a uniform field, with local fields and exchange and correlation. The structure and magnetic order stay the ground state's, so a difference between functionals is the electrons' alone. Against about 20 crystals' measurements, the mean permittivity in PBEsol was typically 10% high, in r²SCAN 4% high and in HSE06 2% off, more at narrow gaps. Our DFT code, or in a repeat VASP, gives the permittivity and the Born charges, and our own scripts impose the crystal's symmetry and the charges' sum rule, and take square roots for the indices."}, "notes": ["Our DFT code calculated the response to a field by perturbation theory in HSE06, on the structure from r²SCAN."], "structure": {"cell": {"a": 4.594}, "sites": [["Na", "4a", 0, 0, 0], ["F", "4b", 0.5, 0.5, 0.5]], "relaxed_in": "r²SCAN", "starting_structure": "a measured one from the Crystallography Open Database"}, "values": {"electronic_permittivity_in_HSE06": 1.78, "refractive_index_in_HSE06": 1.333, "birefringence_in_HSE06": 0}, "notes_on_the_results": {"notes": ["Electronic permittivity ε∞, with the ions held: 1.78. Well below the gap and above the vibrations, the mean gives a refractive index of 1.333.", "Born charges in e, as means over directions: Na +1.01, F −1.01."]}, "run_times": {"this_calculation": ["Our DFT code, HSE06 single point (2 atoms, 5×5×5 k-mesh): 2 s on 16 vCPUs (Intel Xeon).", "Our DFT code, HSE06 DFPT permittivity and Born charges with their ground state (2 atoms, 5×5×5 k-mesh): 3 s on 16 vCPUs (Intel Xeon).", "Together these used 80 vCPU-seconds."]}}